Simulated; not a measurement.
{"formula": "MnVAsO6", "space_group": "P-31c", "property": "band gap and magnetic moments under pressure", "method": {"name": "r²SCAN+U (U = 1.7 eV on Mn and 1 eV on V), from cells of slightly less and more volume with the shape and atoms relaxed, at 0 K", "program": "dft", "known_error": "In our tests of r²SCAN on nine mostly stiff crystals without moments, the gap's dE/d ln V was on average 1.0 eV from the measured one and its dE/dP 7 meV per GPa, though a soft crystal's error per GPa can be many times that, and those tests say nothing of a magnet's slopes."}, "notes": ["The remaining notes are on the crystal's structure and ground state.", "In our tests on oxides of divalent Mn or Ni, the gap in r²SCAN with a U was mostly too narrow, by up to 1.8 eV.", "r²SCAN+U can choose the wrong magnetic order, or give one to a crystal that really has none."], "caution": "The crystal's structure or ground state is in some doubt; see the notes after the results.", "structure": {"cell": {"a": 4.869, "c": 9.195}, "sites": [["Mn", "2b", 0, 0, 0], ["V", "2c", "1/3", "2/3", 0.25], ["As", "2d", "2/3", "1/3", 0.25], ["O", "12i", 0.0073, 0.371, 0.6395]], "relaxed_in": "r²SCAN+U (U = 1.7 eV on Mn and 1 eV on V)", "starting_structure": "a calculated one from the Alexandria database"}, "values": {"gap_slope_with_pressure_meV_per_GPa": -47.8, "gap_slope_with_log_volume_eV": 5.92, "least_direct_gap_slope_with_log_volume_eV": 7.37, "log_moment_slope_with_log_volume": -0.14, "hydrostatic_bulk_modulus_GPa": 124}, "ground_state": {"method": "r²SCAN+U", "program": "dft", "energy_above_hull_meV_per_atom": 67, "band_gap_eV": 0.42, "magnetic_order": "ferromagnetic", "kind_of_order_is_decided_in_this_method": false}, "notes_on_the_results": {"notes": ["With 2% less and more volume (steps of 0.02 in ln V), and the shape and atoms relaxed, in the same magnetic order, the pressure changes by +2.58 and −2.37 GPa, which is a bulk modulus of 124 GPa. Each 1% of volume changes a by 0.18% and c by 0.64%.", "The r²SCAN+U gap changes by −116 meV when squeezed and by +120 meV when stretched, so dE/d ln V is 5.92 eV and dE/dP is −47.8 meV per GPa.", "The least direct gap changes by −147 meV when squeezed and by +148 meV when stretched, so its dE/d ln V is 7.37 eV and its dE/dP is −59.5 meV per GPa.", "The integral of the spin density's size, which is 0.57 μB per atom, changes by +0.30% when squeezed and by −0.26% when stretched, so d ln m/d ln V is −0.14. The net moment doesn't change.", "The remaining notes are on the crystal's structure and ground state.", "The magnetic order is undecided, since the lowest states are too close to rank with confidence.", "The gap depends on the order: in r²SCAN+U and on the same k-points, another state, with opposed spins and no net moment, has a gap that is 0.28 eV wider."]}, "run_times": {"this_property": ["r²SCAN+U relaxation in a fixed cell, 5 runs (18 atoms, 256 k-points, spin-polarised): from 14 s (2 steps) to 23 s (4 steps) on 16 vCPUs (AMD EPYC), summing to 93 s.", "r²SCAN+U single point with band energies, 3 runs (18 atoms, 256 k-points, bands at 25 k-points, spin-polarised): 11 to 17 s each on 16 vCPUs (AMD EPYC), summing to 39 s.", "Together these used 35 vCPU-minutes."]}}